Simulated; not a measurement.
{"step": "Ni(Me-amd)* + O* → Ni(CH3NC(CH3)NCH2)* + OH*", "abbreviations": {"Me-amd": "N,N'-dimethylacetamidinate, C4H9N2"}, "face": "Ni(111)", "about": "Part of a network of reactions for the thermal atomic layer deposition of Ni on itself. The slab was cut from the crystal at rev-vdW-DF2's lattice (a = 3.497 Å), and is 6.1 Å thick, with its lowest 50% of atoms held. It's a magnet in rev-vdW-DF2, with up to 0.7 μB on an atom, and the learned potentials that proposed its structures take no spin. In rev-vdW-DF2's tests of this slab with Cl, CO and an adatom, a finer k-mesh than the energies' moved an energy of adsorption by up to 0.01 eV (0.8%), a wider cell (where the site was the same) by 0.007 eV (0.4%), and more held layers by 0.01 eV (0.6%), where the percentages are of those energies' mean size. r²SCAN+rVV10 makes the clean slab a stronger magnet than rev-vdW-DF2 does (0.81 μB an atom against 0.65), and can stand apart on it: counted from CH₄ and H₂, it puts a C atom 0.48 eV higher, against at most 0.13 on the pure metals without spin.", "method": "Plane-wave PAW DFT in our DFT code. rev-vdW-DF2 made the structures and vibrations, from starts that learned potentials proposed, and r²SCAN+rVV10, optB88-vdW and RPBE are single points on those structures. optB88-vdW is close kin to rev-vdW-DF2, so their agreement shows little, and RPBE has no dispersion, so it binds large fragments too weakly. A star marks what is adsorbed. Each fragment is alone in its cell on a clean face, where a film that grows is crowded and rough. Energies are electronic, with no zero-point energy unless they say so. The slab is Ni64, with its lowest 32 atoms held, in a cell of 0.85 nm² by 25 Å, with a dipole correction. Its k-mesh is 2×2 shifted for structures and 3×3 shifted for energies, which are extrapolated from a Gaussian smearing of 0.2 eV. Each energy had a search for lower electronic states. rev-vdW-DF2's also tested for a magnet, and the other methods have spin only where it found one. Wavenumbers are with the slab held still, so by the reduced mass the stretch of a bond to one of its atoms is too low, by up to about half where that atom is much the lighter. Reactants and products are each at their lowest found, and apart, from runs that aren't among those timed here. Atoms count as bonded within 1.22 times the sum of their covalent radii plus 0.1 Å, and hollows of different stacking aren't told apart.", "search": "The learned potential PET-MAD began 18 scans and 40 guesses with the bonds half made, and refined the lowest, which it also tried at 24 other places. Another learned potential climbed from 32 copies of the lowest tops. DFT tried 3 of the lowest paths, and a lower one may exist. Moves between sites and conformers are taken to be faster than the step. One calculator jumped between all these structures, which is the likely cause of any warning on its trajectory's energy.", "known_errors": ["Against 15 barriers of small molecules on Ru, Rh, Ir and NiAl, derived from measurements (three are those of functionals that match molecular beams, one of them RPBE), the mean absolute error was 0.41 eV (46% of the mean size) in rev-vdW-DF2, 0.50 (55%) in r²SCAN+rVV10, 0.35 (39%) in optB88-vdW and 0.16 (18%) in RPBE. On average rev-vdW-DF2 put the 7 from the gas 0.56 eV (77%) too low, the 5 splittings on the surface 0.29 eV (31%) too low and the 3 recombinations 0.28 eV (22%) too high. In rev-vdW-DF2, 29 differences between them of over 0.2 eV (0.87 on average) were 58% off, and 86% had the right sign. So rev-vdW-DF2 missed our pass mark (0.2 eV and 25%, with differences under 50% off and 85% right in sign). RPBE met it. Trends between faces are barely tested. No measured case had a halogen, a precursor or a large ligand, or was on Mo or a silicide.", "In all 26 whole reactions that were checked against tabulated enthalpies (of metal halides, carbonyls and RuO₄), all four methods put the way from the gaseous precursor to the film too far uphill, by a mean 1.6 to 1.9 eV a molecule (47% to 57% of the mean size). Their spread doesn't show this error, and how it's shared among the steps is unknown.", "A random 162 steps were searched again on PET-MAD alone, about three times as hard and from another seed. In rev-vdW-DF2 its top was over 0.1 eV lower (about 14% of a typical barrier) in 24, and that much higher in 11. Only 10 of the lower ones were converged saddles that lead to the products, and those were at most 0.5 eV lower.", "As a test of the program alone, VASP made r²SCAN+rVV10 single points on the same structures for 1099 steps of smaller fragments without spin. Its barriers differed from our DFT code's by a mean 0.004 eV (0.6% of their mean size), and by at most 0.03."], "outcome": "The top is a saddle that was converged on DFT's forces, with a negative curvature along its mode. DFT relaxations from its two sides gave the structures before and after it. Those could stop at 0.05 eV/Å, so either may be a shelf and no true minimum.", "top_above_the_reactants_eV": {"rev-vdW-DF2": 1.2, "r²SCAN+rVV10": 1.18, "optB88-vdW": 1.26, "RPBE": 1.38, "range": "0.20 eV, 16% of their mean size (0.08 eV without RPBE)"}, "reaction_energy_eV": {"rev-vdW-DF2": 0.05, "r²SCAN+rVV10": -0.05, "optB88-vdW": 0.16, "RPBE": -0.06, "range": "0.22 eV, of values near zero (0.21 eV without RPBE)", "signs": "differ"}, "rates": {"about": "By transition-state theory, at kT/h over the highest in free energy of the top and the two sides, with no tunnelling, diffusion or count of equivalent paths. Where two fragments meet, a constant is per site, and is to be multiplied by both coverages. The adsorbate's atoms vibrate harmonically on a rigid slab, with imaginary modes and those under 50 cm⁻¹ raised to that, which understates the entropy of what is loosely bound.", "°C": [200, 300, 400], "forward": {"rev-vdW-DF2_zero_point_change_to_the_top_eV": -0.18, "rev-vdW-DF2_prefactor_over_the_top_at_300_°C_per_s": "3.5e+12", "log10_rate_constant_per_s": {"rev-vdW-DF2": [1.6, 3.6, 4.9], "r²SCAN+rVV10": [1.8, 3.7, 5.1], "optB88-vdW": [0.9, 3.0, 4.5], "RPBE": [-0.3, 2.0, 3.6], "range": [2.1, 1.7, 1.5], "range_without_RPBE": [0.9, 0.7, 0.6]}}, "backward": {"rev-vdW-DF2_zero_point_change_to_the_top_eV": -0.07, "rev-vdW-DF2_prefactor_over_the_top_at_300_°C_per_s": "1.1e+12", "log10_rate_constant_per_s": {"rev-vdW-DF2": [0.6, 2.6, 4.0], "r²SCAN+rVV10": [-0.2, 1.9, 3.4], "optB88-vdW": [1.1, 2.9, 4.3], "RPBE": [-2.5, 0.0, 1.8], "range": [3.6, 2.9, 2.5], "range_without_RPBE": [1.3, 1.0, 0.9]}}}, "in_rev-vdW-DF2": {"apart": {"Ni(Me-amd)*": "Ni to 4 Ni; N to 1 Ni (×2)", "O*": "O to 3 Ni", "Ni(CH3NC(CH3)NCH2)*": "Ni to 3 Ni; C to 2 Ni; N to 1 Ni", "OH*": "O to 3 Ni"}, "along_the_path": {"before": {"eV_against_the_top_on_the_structures_mesh": -1.19, "parting_C13–H16_Å": 1.1, "forming_H16–O17_Å": 2.48, "bonded": "Ni to 4 Ni; N to 1 Ni (×2); O to 3 Ni"}, "top": {"eV_against_the_top_on_the_structures_mesh": 0.0, "parting_C13–H16_Å": 1.55, "forming_H16–O17_Å": 1.12, "bonded": "Ni to 4 Ni; N to 1 Ni (×2); O to 3 Ni"}, "after": {"eV_against_the_top_on_the_structures_mesh": -0.69, "parting_C13–H16_Å": 3.16, "forming_H16–O17_Å": 0.97, "bonded": "Ni to 3 Ni; N to 1 Ni (×2); O to 3 Ni"}}, "at_the_top": {"bonds_to_the_slab_Å": {"Ni1–Ni(s)": [2.27, 2.27, 2.65, 2.68], "N6–Ni(s)": [1.93], "N12–Ni(s)": [2.02], "O17–Ni(s)": [1.91, 1.94, 1.98]}, "own_bonds_Å": {"C2–N6": 1.47, "N6–C7": 1.31, "C7–C8": 1.5, "Ni1–N12": 1.91, "C7–N12": 1.39, "N12–C13": 1.42}, "bader_charge_e": -0.84, "bader_charges_e": {"Ni1": 0.25, "C2": 0.31, "N6": -1.08, "C7": 0.95, "C8": 0.02, "N12": -1.07, "C13": 0.13, "O17": -1.03}, "work_function_eV": {"clean": 5.33, "with_it": 3.63}, "d_band_centre_of_the_bonded_atoms_when_clean_eV": -1.46, "moment_of_the_cell_μB": {"clean": 41.45, "with_it": 41.59}, "largest_move_of_a_slab_atom_Å": 0.2, "wavenumbers_cm-1": "1015i 59 82 104 119 138 171 177 199 205 228 256 263 316 355 391 414 428 502 531 544 589 643 793 939 970 999 1035 1065 1088 1111 1150 1163 1259 1330 1352 1368 1395 1406 1416 1432 1451 1507 2891 2898 2944 2945 2975 2995 3062 3071", "structure_Å": "Ni1 0.00 0.00 1.78; C2 -4.13 1.78 2.83; H3 -4.17 2.73 2.28; H4 -5.16 1.38 2.87; H5 -3.77 1.99 3.85; N6 -3.23 0.87 2.11; C7 -2.68 -0.12 2.77; C8 -3.12 -0.53 4.14; H9 -4.07 -0.07 4.41; H10 -2.38 -0.28 4.91; H11 -3.25 -1.63 4.16; N12 -1.67 -0.85 2.15; C13 -1.03 -1.90 2.86; H14 -1.05 -1.86 3.95; H15 -0.06 -2.19 2.41; H16 -1.60 -3.17 2.19; O17 -1.86 -3.82 1.32; Ni(s) -1.83 -1.02 0.15; Ni(s) 0.67 -1.11 -0.08; Ni(s) -0.64 1.17 -0.06; Ni(s) 1.79 1.06 0.09; Ni(s) -3.12 1.10 0.20; Ni(s) -0.58 -3.22 -0.02; Ni(s) -1.88 -5.39 0.10; Ni(s) -3.14 -3.16 0.07"}}, "run_times": ["a search for a fragment's poses with the learned potential PET-MAD (80 atoms): 1,035 s on 16 vCPUs (AMD EPYC).", "a search for a step's saddles with the learned potential PET-MAD (81 atoms): 1,694 s on 16 vCPUs (AMD EPYC).", "rev-vdW-DF2 search for a saddle and its ends in our DFT code, with the learned potential PET-MAD choosing the steps (81 atoms): 1,555 s on 16 vCPUs (AMD EPYC).", "rev-vdW-DF2 relaxation of a slab in our DFT code (64 atoms): 78 s on 16 vCPUs (AMD EPYC).", "rev-vdW-DF2 single point on a slab in our DFT code, with a search for lower electronic states, 3 runs (64 to 81 atoms): 123 to 370 s each on 16 vCPUs (AMD EPYC, Intel Xeon).", "r²SCAN+rVV10 single point on a slab in our DFT code, with a search for lower electronic states, 2 runs (64 to 81 atoms): 656 to 859 s each on 16 vCPUs (AMD EPYC).", "optB88-vdW single point on a slab in our DFT code, with a search for lower electronic states, 2 runs (64 to 81 atoms): 177 to 463 s each on 16 vCPUs (AMD EPYC, Intel Xeon).", "RPBE single point on a slab in our DFT code, with a search for lower electronic states, 2 runs (64 to 81 atoms): 172 to 187 s each on 16 vCPUs (AMD EPYC, Intel Xeon).", "searches for saddles and their ends with a learned potential, and not DFT (81 atoms): 20 s on one shared H100.", "rev-vdW-DF2 force constants of an adsorbate by finite differences in our DFT code, 3 runs (81 atoms): 704 to 1,426 s each on 16 vCPUs (AMD EPYC, Intel Xeon)."]}